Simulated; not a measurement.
{"formula": "BaZn2Si2O7", "space_group": "Cmcm", "property": "effective masses", "method": {"name": "r²SCAN without spin–orbit coupling or phonons, as the bare bands' conductivity masses, averaged over each edge's carriers at 300 K", "program": "The DFT code and BoltzTraP2 26.3.1"}, "notes": ["A carrier's mass is the harmonic mean over directions.", "The distance to the next band is the least at one k-point, among the states within 0.1 eV of the edge.", "Coordinates of k are in the reciprocal axes of the conventional cell.", "The remaining notes are on the crystal's structure and ground state.", "The gap in r²SCAN is typically 20 to 30% too narrow, by our tests."], "caution": "Some of these results are doubtful; see the notes after them.", "structure": {"cell": {"a": 12.96, "b": 7.838, "c": 6.625}, "sites": [["Ba", "4c", 0, 0.2335, 0.25], ["Zn", "8e", 0.2747, 0, 0], ["Si", "8g", 0.1187, 0.7962, 0.25], ["O", "4c", 0, 0.8811, 0.25], ["O", "8g", 0.1929, 0.9663, 0.25], ["O", "16h", 0.1317, 0.3104, 0.5445]], "relaxed_in": "r²SCAN", "starting_structure": "a calculated one from the Materials Project"}, "values": {"electron_mass_mₑ": 0.43, "electron_masses_by_direction_mₑ": {"along b": 0.42, "along c": 0.43, "along a": 0.44}, "electron_density_of_states_mass_mₑ": 0.42, "effective_density_of_conduction_states_at_300_K_per_cm3": 6.9e+18, "conduction_bottom_at": "Γ", "distance_to_the_next_conduction_band_eV": 2.06, "hole_mass_mₑ": 3.0, "hole_masses_by_direction_mₑ": {"along c": 1.5, "along b": 5.8, "along a": 6.2}, "hole_density_of_states_mass_mₑ": 3.5, "effective_density_of_valence_states_at_300_K_per_cm3": 1.6e+20, "valence_top_at": "zone-boundary point k = (1, 0, 0)", "distance_to_the_next_valence_band_eV": 0.13}, "ground_state": {"method": "r²SCAN", "program": "dft", "energy_above_hull_meV_per_atom": 0, "magnetic_order": "none"}, "notes_on_the_results": {"notes": ["The remaining notes are on the crystal's structure and ground state.", "The crystal's relaxation began in space group Cmc2_1 with 24 atoms in the primitive cell, and ended within 0.03 Å of the higher symmetry of space group Cmcm."], "on_the_method": {"known_error": "We have no test on bands as narrow as its holes', whose masses depend strongly on the functional, and whose real carriers often hop as small polarons, while in our tests the electrons' masses of 12 semiconductors were 8% off HSE06's."}}, "run_times": {"this_property": ["r²SCAN single point with band energies, 6 runs (24 atoms, 36 k-points): from 17 s (bands at 36 k-points) to 2.0 min (bands at 320 k-points) on 16 vCPUs (AMD EPYC), summing to 7.5 min.", "BoltzTraP2, band interpolation and Boltzmann transport (24 atoms, 5 bands, 412 irreducible k-points): 9 s on 4 vCPUs (AMD EPYC).", "Together these used 2.0 vCPU-hours."]}}